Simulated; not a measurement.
{"formula": "Cs3NbF7", "space_group": "Cm", "property": "refractive index and optical absorption", "method": {"name": "r²SCAN by independent particles, moved to HSE06's gap, without excitons, local fields, phonons or spin–orbit coupling", "program": "dft", "known_error": "We have no test on magnets, and in our tests on 54 other crystals with direct gaps over 1.2 eV, it missed the refractive index measured below the gap by 3% on average."}, "notes": ["The onsets share the error of HSE06's gap. In our one test on a magnet of a 4d or 5d metal HSE06's gap was about 2 eV wider than the measured one, and in 44 magnetic insulators of 3d metals it missed by 0.7 eV on average.", "Coordinates of k are in the reciprocal axes of the conventional cell.", "The remaining notes are on the crystal's structure and ground state.", "r²SCAN can choose the wrong magnetic order, or give one to a crystal that really has none."], "caution": "Some of these results are doubtful; see the notes after them.", "structure": {"cell": {"a": 9.135, "b": 8.948, "c": 7.25, "beta": 123.81}, "sites": [["Cs", "2a", 0, 0, 0], ["Cs", "4b", 0.0054, 0.2615, 0.4962], ["Nb", "2a", 0.4594, 0, 0.9631], ["F", "2a", 0.186, 0, 0.7612], ["F", "2a", 0.3703, 0, 0.1662], ["F", "2a", 0.618, 0, 0.8471], ["F", "4b", 0.1341, 0.3489, 0.1885], ["F", "4b", 0.3879, 0.201, 0.7953]], "relaxed_in": "r²SCAN", "starting_structure": "a calculated one from the Alexandria database"}, "values": {"refractive_index_at_long_wavelengths": 1.5, "electronic_permittivity": 2.25, "refractive_index_at_589_nm": 1.51, "refractive_index_at_589_nm_by_polarisation": {"at 7° from a": 1.51, "along b": 1.51, "nearly perpendicular to the ab plane": 1.52}, "birefringence_at_long_wavelengths": 0.008, "birefringence_at_589_nm": 0.011, "abbe_number": null, "onset_of_direct_absorption_at_1_per_μm_eV": 7.4, "onset_above_band_gap_eV": 5.22, "onset_of_direct_absorption_at_10_per_μm_eV": 7.88, "direct_absorption_at_589_nm_per_μm": 0, "efficiency_of_an_ideal_solar_cell_0.5_μm_thick_by_direct_absorption_percent": 0.5}, "ground_state": {"method": "r²SCAN", "program": "dft", "energy_above_hull_meV_per_atom": 27, "magnetic_order": "ferromagnetic", "kind_of_order_is_decided_in_this_method": false}, "notes_on_the_results": {"notes": ["Every transition is moved up by 1.57 eV, which makes the least direct gap 2.20 eV, as in HSE06. That is also its band gap, to within 0.02 eV.", "The transition across r²SCAN's least direct gap, at the zone-boundary point k = (0.5, 0.5, −0.5), is forbidden or nearly so: its Kane energy 2|p|²/m is under 0.01 eV. No transition at that point up to 3.0 eV higher has a mean Kane energy of 1 eV.", "Direct absorption that is under 1 per μm, but can still matter in a thick piece, begins at the least direct gap of 2.20 eV.", "Some polarisation reaches 1 per μm at 3.63 eV, but from 4.87 to 7.16 eV none does, and only at 7.57 eV do they all. The first polarisation lies at 6° from c and the last nearly perpendicular to the bc plane, 77° apart. In between, the strongest absorption falls back to 0.13 per μm, at 3.78 eV.", "Up to 9 eV, the mean ε₂, smoothed by 0.1 eV, has a peak of 0.82 at 8.4 eV.", "The mean index rises by 0.0064 from 656 to 486 nm, for an Abbe number of 79.7, which doesn't count, since the crystal absorbs at or near those wavelengths.", "Sunlight (AM1.5G) offers 11.0 mA/cm² above the band gap of 2.18 eV, of which a film 500 nm thick on a mirror, with no reflection at its front, absorbs 0.3. With only the radiative loss of a perfect absorber with that gap, a film's efficiency would be 0.5%. That is as uncertain as the absorption near the edge.", "The shift exceeds the gap that it corrects, so the strength of the absorption near the edge is uncertain. Where that absorption is strong, the index is uncertain too, even at long wavelengths. In a magnet one shift for all transitions is crude, and those within an ion's own shell, which colour many such crystals, are missing.", "A weaker band lies below the main absorption, and the onset at 1 per μm may be either's.", "The remaining notes are on the crystal's structure and ground state.", "The magnetic order is undecided, since the lowest states are too close to rank with confidence.", "Without a U, the gap in r²SCAN of a compound with moments on an open d shell can be several times too narrow."]}, "run_times": {"this_property": ["HSE06 single point with band energies (11 atoms, 32 k-points, bands at 3 k-points, spin-polarised): 51 s on 16 vCPUs (Intel Xeon).", "r²SCAN single point with independent-particle optics (11 atoms, 180 k-points, 97 bands, k·p interpolation between the k-points, spin-polarised): 62 s on 16 vCPUs (Intel Xeon).", "r²SCAN single point with independent-particle optics (11 atoms, 180 k-points, 1 k-point for the optics, 22 empty bands, spin-polarised): 38 s on 16 vCPUs (Intel Xeon).", "Together these used 40 vCPU-minutes."]}}